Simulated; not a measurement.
{"formula": "Sr2Ir3PdSn4", "space_group": "P-4m2", "property": "plasma frequency and Fermi velocity", "method": {"name": "r²SCAN", "program": "The DFT code and BoltzTraP2 26.3.1", "known_error": "In our tests on 28 metals, its plasma frequencies missed the measured ones by 13% in the median and were mostly too high, most of all in the magnets Fe and FeSn, at 1.7 and 2.6 times the measured."}, "notes": ["BoltzTraP2 interpolated the bands from 594 irreducible k-points. The sums over the Fermi surface are at 300 K, without spin–orbit coupling. The plasma frequency is Drude's, unscreened. All electrons are taken to have one mean free path λ, which isn't calculated. Correlations that make electrons heavier are left out."], "structure": {"cell": {"a": 4.619, "c": 10.587}, "sites": [["Sr", "2g", 0, 0.5, 0.2458], ["Ir", "1a", 0, 0, 0], ["Ir", "2g", 0, 0.5, 0.628], ["Pd", "1b", 0.5, 0.5, 0], ["Sn", "1c", 0.5, 0.5, 0.5], ["Sn", "1d", 0, 0, 0.5], ["Sn", "2g", 0, 0.5, 0.875]], "relaxed_in": "r²SCAN", "starting_structure": "a calculated one from the Alexandria database"}, "values": {"plasma_frequency_eV": 3.68, "rms_fermi_velocity_1e5_m_per_s": 4.12, "resistivity_times_mean_free_path_1e-16_ohm_m2": 16.5, "lowest_plasma_frequency_eV": 2.11, "highest_plasma_frequency_eV": 4.25, "resistivity_times_mean_free_path_along_best_axis_1e-16_ohm_m2": 12.5, "resistivity_times_mean_free_path_along_worst_axis_1e-16_ohm_m2": 44.3}, "ground_state": {"method": "r²SCAN", "program": "dft", "energy_above_hull_meV_per_atom": 12, "magnetic_order": "none"}, "notes_on_the_results": {"notes": ["The plasma frequency is 4.25 eV in the ab plane and 2.11 along c, with a root mean square of 3.68. On their own k-mesh, these sums have 0.69 states per eV and atom at the Fermi level.", "The resistivity times λ is 12.5 × 10⁻¹⁶ Ω m² in the ab plane and 44.3 along c, with a harmonic mean of 16.5."]}, "run_times": {"this_property": ["r²SCAN single point with band energies (10 atoms, 196 k-points, bands at 40 k-points): 33 s on 4 vCPUs (AMD EPYC).", "r²SCAN single point with band energies, 6 runs (10 atoms, 196 k-points): from 17 s (bands at 105 k-points) to 40 s (bands at 320 k-points) on 16 vCPUs (AMD EPYC), summing to 3.0 min.", "BoltzTraP2, band interpolation and Boltzmann transport, 4 runs (10 atoms, 9 bands): from 4 s (40 irreducible k-points) to 7 s (105 irreducible k-points) on 4 vCPUs (AMD EPYC), summing to 22 s.", "Together these used 52 vCPU-minutes."]}}